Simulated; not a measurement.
{"capacitor": "A film of polar (Pca2₁) Hf₀.₅Zr₀.₅O₂ (001), 8 cation planes thick, at the polar bulk's lattice, on Ti-ended TiN(111) and under Hf-ended HfN(111)", "model": "It's a periodic stack at 0 K, which starts as one domain with abrupt, coherent interfaces, though the search may move their outermost anions. The two electrodes' slabs touch across the cell's boundary, which shorts the capacitor. The cell's area is 79.2 Å², each plane has 6 of the film's cations, and the electrodes are strained onto it. The alloy is one ordered arrangement, with the same composition in every layer, so its gap can differ from a random alloy's. Unless a change is named, the film starts stoichiometric, with each face ending in half of a plane of O, one for each outermost cation. Polarisation is counted from the cubic fluorite's, with every O kept between its two planes of cations.", "method": "Plane-wave PAW DFT in VASP 6.6.1 at 520 eV, with 2 irreducible k-points, Gaussian smearing of 0.15 eV and no spin. For each face the learned potential PET-MAD proposed structures, from a basin-hopping search of the registry and the outermost atoms' places, at one orientation of the electrode. Where it found several low ones, they were ranked by three DFT steps each, in a film of 6 cation planes whose middle was held as in the bulk. PET-MAD alone chose the two electrodes' registry on each other. The whole stack's atoms and its third cell vector were then relaxed in r²SCAN+rVV10, with PET-MAD proposing the steps. Every other method is a single point on that structure. A barrier is the distance from the Fermi level to the film's band edge, extrapolated to its outermost cations along the straight line of the electrostatic potential at its middle's atoms, whose slope is the field. In a polar (001) fluorite that line is fitted with a tail from each face, which falls to 31% a plane, so its field is the one that the middle would have without the faces' distortions. r²SCAN+rVV10's edges are those of a crystal that repeats the film's middle, on a Γ-centred mesh and without spin–orbit coupling. Each other method's edges are those, moved by its difference from r²SCAN+rVV10 in the bulk. r²SCAN+rVV10, PBEsol, LDA and RPBE, whose gaps are too small, are each self-consistent in the whole stack, as is TASK, whose gap is wider. The values with HSE06's edges keep r²SCAN+rVV10's potential and Fermi level in the stack. The polarisation is the Berry phase of the crystal that repeats the middle, and the displacement field adds the electrons' response to the film's field, by PBEsol's optical permittivity. A layer's offset is null where it lacks a fifth or more of the bulk's anions. A contact is a pair within 1.2 times the sum of its covalent radii, and isn't a bond where anions lie between two metals.", "known_errors": "These ideal interfaces miss our marks against measured ones, which are rough, oxidised and full of defects. Our 52 barriers with HSE06's edges are a mean of 0.6 eV (28%) off, counting three that we couldn't calculate as wholly wrong, and their changes between electrodes 0.47 eV (94%), with 71% of signs right. In GaN the Fermi level always came out too near the valence band, by up to 1.2 eV. In our own tests, HSE06 in the whole stack differed from its edges alone by a mean of 0.15 eV, and by up to 0.7 (25%). An electrode twice as thick moved two stacks' barriers by up to 0.07 eV (3%), and Quantum ESPRESSO matched VASP's PBEsol barriers to a mean of 0.01 eV (under 1%). The barriers' changes on switching also miss our mark. Eight are a mean of 0.7 eV (130%) from measured ones, which is worse than guessing no change. SrRuO₃'s screening length on BaTiO₃ is 2.1 and 3.4 times two measured ones. An electrode twice as thick moved two stacks' changes by 0.05 eV (14 and 10%). The four built-in voltages that we checked against measurements were a mean of 1.3 V (about 190%) off, and two had the wrong sign. These energies have no measured values to be checked against. Faces of nearly the same energy can have very different barriers, and the search can miss a lower one. Between HfO₂, Hf₀.₅Zr₀.₅O₂ and ZrO₂ on one electrode, beyond the usual shift between those films, 30% of the barriers differed by over 0.25 eV (14% of their mean), and the worst by 2.5 eV, which can reverse the change on switching. So such a difference may come from the face that was found, and not from the film or electrode.", "numerical_checks": {"polarised_upwards": "The relaxation took 16 DFT points, and left a largest force of 0.027 eV/Å. With the faces' tails fitted, r²SCAN+rVV10's voltage across the film, as the top's barrier less the bottom's, is -0.51 V, where a plain line gives -0.33. A single point with spin, repeated with a tighter tolerance as it hadn't settled, ended with moments of up to 0.26 µB, on Ti, and an energy 0.051 eV a cell lower. A finer k-mesh moves PBEsol's barriers by up to 0.007 eV (0.2% of its gap), and the voltage across the film from -0.446 to -0.440 V (by 1%). Spin moves r²SCAN+rVV10's barriers by up to 0.045 eV (1.0% of its gap), and the voltage across the film from -0.510 to -0.447 V (by 12%).", "polarised_downwards": "The relaxation took 12 DFT points, and left a largest force of 0.027 eV/Å. With the faces' tails fitted, r²SCAN+rVV10's voltage across the film, as the top's barrier less the bottom's, is 0.52 V, where a plain line gives 0.30. A single point with spin ended with moments of up to 0.27 µB, on Ti, and an energy 0.048 eV a cell lower. A finer k-mesh moves PBEsol's barriers by up to 0.003 eV (0.1% of its gap), and the voltage across the film from 0.463 to 0.468 V (by 1%). Spin moves r²SCAN+rVV10's barriers by up to 0.009 eV (0.2% of its gap), and the voltage across the film from 0.516 to 0.528 V (by 2%)."}, "doubts": ["Some of these results are doubtful; see the notes after them."], "the_film's_bulk": {"lattice": "stress-free", "atoms_in_its_cell": 12, "that_cell's_r²SCAN+rVV10_edges_A": [5.245, 5.035, 5.057], "angles_deg": [90.0, 90.0, 90.0], "gaps_eV": {"r²SCAN+rVV10": 4.59, "PBEsol": 4.03, "LDA": 3.97, "RPBE": 4.14, "TASK": 5.33, "HSE06": 5.75}, "the_polar_phase's_r²SCAN+rVV10_polarisation_across_the_film_uC_per_cm2": 54.7, "its_PBEsol_optical_permittivity": 5.22}, "the_bottom_electrode": {"crystal": "rock-salt TiN", "face": "Ti-ended TiN(111)", "r²SCAN+rVV10_bulk_a_b_c_A": [4.222, 4.222, 4.222], "principal_strains_to_fit_the_film_percent": [1.4, 1.2], "atomic_planes": 7, "atoms_in_its_first_plane": {"Ti": 10}}, "the_top_electrode": {"crystal": "rock-salt HfN", "face": "Hf-ended HfN(111)", "r²SCAN+rVV10_bulk_a_b_c_A": [4.513, 4.513, 4.513], "principal_strains_to_fit_the_film_percent": [-5.1, -5.3], "atomic_planes": 7, "atoms_in_its_first_plane": {"Hf": 10}}, "on_switching": {"about": "Each polarity has its own lowest interfaces, so these include any change in their bonding or registry, which a real electrode may not follow. The effective screening length is ε₀ times the barrier's change over the displacement field's, and is negative where that bonding outweighs the imperfect screening.", "the_bottom_electrode": {"electron_barrier_with_the_polarisation_pointing_away_less_towards_it_eV": {"r²SCAN+rVV10": 0.5, "PBEsol": 0.44, "LDA": 0.41, "RPBE": 0.46, "TASK": 0.59, "the_methods_agree_in_sign": "yes", "PBEsol_on_a_finer_k-mesh": 0.44, "r²SCAN+rVV10_with_spin": 0.46}, "r²SCAN+rVV10_effective_screening_length_A": 0.045}, "the_top_electrode": {"electron_barrier_with_the_polarisation_pointing_away_less_towards_it_eV": {"r²SCAN+rVV10": 0.53, "PBEsol": 0.47, "LDA": 0.44, "RPBE": 0.49, "TASK": 0.6, "the_methods_agree_in_sign": "yes", "PBEsol_on_a_finer_k-mesh": 0.47, "r²SCAN+rVV10_with_spin": 0.51}, "r²SCAN+rVV10_effective_screening_length_A": 0.048}, "built-in_voltage_as_the_top's_electron_barrier_less_the_bottom's_interpolated_to_no_displacement_field_V": {"r²SCAN+rVV10": 0.0, "PBEsol": 0.01, "LDA": 0.01, "RPBE": 0.0, "TASK": -0.02, "the_methods_agree_in_sign": "too close to tell"}, "mean_of_the_two_electron_barriers_upwards_less_downwards_eV": {"r²SCAN+rVV10": -0.01, "PBEsol": -0.02, "LDA": -0.01, "RPBE": -0.02, "TASK": 0.0, "the_methods_agree_in_sign": "too close to tell"}, "energy_polarised_upwards_less_downwards_J_per_m2": {"r²SCAN+rVV10": 0.1, "PBEsol": 0.11, "LDA": 0.12, "RPBE": 0.1, "the_methods_agree_in_sign": "yes", "PBEsol_on_a_finer_k-mesh": 0.12, "r²SCAN+rVV10_with_spin": 0.1}, "r²SCAN+rVV10_voltage_on_the_top_electrode_that_would_make_both_equally_stable_to_first_order_V": -0.1}, "polarised_upwards": {"outcome": "It stays polar, with 91% of the bulk's polarisation across its middle, though at a face it became distorted.", "between_the_outermost_cation_planes_A": 17.45, "barriers_at_the_bottom_and_top_eV": {"HSE06's edges on r²SCAN+rVV10's line-up": {"for_electrons": [1.32, 0.8], "for_holes": [4.43, 4.94]}, "r²SCAN+rVV10": {"for_electrons": [0.89, 0.38], "for_holes": [3.69, 4.2]}, "PBEsol": {"for_electrons": [0.75, 0.31], "for_holes": [3.26, 3.71]}, "LDA": {"for_electrons": [0.72, 0.3], "for_holes": [3.25, 3.67]}, "RPBE": {"for_electrons": [0.79, 0.32], "for_holes": [3.34, 3.81]}, "TASK": {"for_electrons": [1.11, 0.49], "for_holes": [4.21, 4.82]}, "PBEsol_on_a_finer_k-mesh": {"for_electrons": [0.75, 0.32], "for_holes": [3.26, 3.7]}, "r²SCAN+rVV10_with_spin": {"for_electrons": [0.85, 0.4], "for_holes": [3.73, 4.18]}}, "upward_field_in_the_film_MV_per_cm": {"r²SCAN+rVV10": -2.9, "PBEsol": -2.6, "LDA": -2.4, "RPBE": -2.7, "TASK": -3.5}, "r²SCAN+rVV10_in_the_middle": {"upward_polarisation_of_its_structure_at_no_field_uC_per_cm2": 49.7, "upward_displacement_field_uC_per_cm2": 48.4, "strain_across_the_film_percent": 0.2}, "r²SCAN+rVV10_cation_planes_from_the_bottom": {"height_A": [0.0, 2.49, 5.03, 7.56, 10.09, 12.63, 15.14, 17.45], "cations'_offset_above_their_layer's_anions_A": [null, 0.25, 0.26, 0.26, 0.26, 0.26, 0.18, null], "that_offset_in_the_bulk_A": [0.29, 0.29, 0.29, 0.29, 0.29, 0.29, 0.29, 0.29], "states_at_the_Fermi_level_per_eV_and_cation": [0.2, 0.012, 0.0018, 0.00032, 0.001, 0.014, 0.059, 0.35], "nearest_phase_of_each_pair_of_neighbouring_layers": ["polar upwards", "polar upwards", "polar upwards", "polar upwards", "polar upwards", "polar upwards", "distorted"], "cations'_mean_Bader_charge_e": [2.19, 2.67, 2.67, 2.67, 2.67, 2.63, 2.56, 1.98]}, "r²SCAN+rVV10_interfaces": {"bottom": {"outermost_cations_to_the_electrode's_first_plane_A": 2.77, "that_plane's_buckling_A": 0.16, "outermost_non-metals'_heights_beyond_those_cations_A": {"O": [1.38, 1.43, 1.48, 1.5, 1.65, 1.66]}, "contacts_from_the_film_to_the_electrode": [{"pair": "O–Ti", "per_nm2": 22.7, "shortest_and_mean_A": [2.07, 2.16]}, {"pair": "Zr–Ti", "per_nm2": 13.9, "shortest_and_mean_A": [2.89, 3.46]}, {"pair": "Hf–Ti", "per_nm2": 13.9, "shortest_and_mean_A": [2.93, 3.45]}], "Bader_charge_of_the_electrode's_nearer_half_e_per_nm2": 6.11, "outermost_non-metals'_mean_Bader_charges_e": {"O": -1.4}, "search": "PET-MAD relaxed 192 structures, and DFT tried 4. In J/m² over the chosen one they had 0.05, 0.00, 0.08, 0.08 in r²SCAN+rVV10, roughly, and -0.01, 0.00, 0.02, 0.09 on PET-MAD."}, "top": {"outermost_cations_to_the_electrode's_first_plane_A": 2.77, "that_plane's_buckling_A": 0.23, "outermost_non-metals'_heights_beyond_those_cations_A": {"O": [1.24, 1.25, 1.28, 1.33, 1.47, 1.51]}, "contacts_from_the_film_to_the_electrode": [{"pair": "O–Hf", "per_nm2": 22.7, "shortest_and_mean_A": [2.18, 2.26]}, {"pair": "Hf–Hf", "per_nm2": 12.6, "shortest_and_mean_A": [3.0, 3.36]}, {"pair": "Zr–Hf", "per_nm2": 15.1, "shortest_and_mean_A": [3.03, 3.55]}], "the_film_is_reconstructed_here": "Its atoms under the outermost cations lie up to 0.9 Å from the bulk's sites.", "Bader_charge_of_the_electrode's_nearer_half_e_per_nm2": 5.72, "outermost_non-metals'_mean_Bader_charges_e": {"O": -1.39}, "search": "PET-MAD relaxed 192 structures, and DFT tried 4. In J/m² over the chosen one they had 0.01, 0.00, 0.05, 0.04 in r²SCAN+rVV10, roughly, and -0.00, 0.00, 0.02, 0.06 on PET-MAD."}}, "r²SCAN+rVV10_structure": {"formula": "O96Hf64Zr24N60Ti40", "cell_A": [[5.245, 0.0, 0.0], [0.005, 15.105, 0.0], [0.885, 1.464, 40.743]], "only_these_atoms_are_printed": "those from 0.7 Å inside the outermost cations' planes to 3.7 Å outside", "atoms_x_y_z_A": "Ti 3.40 11.97 -2.86; Ti 0.80 10.45 -2.84; Ti 0.73 13.51 -2.82; Ti 0.76 4.46 -2.77; Ti 3.41 2.86 -2.76; Ti 3.26 14.99 -2.76; Ti 0.67 1.42 -2.74; Ti 3.31 8.97 -2.72; Ti 3.36 5.93 -2.72; Ti 0.76 7.44 -2.70; O 1.69 12.00 -1.66; O 4.31 10.55 -1.65; O 4.22 1.27 -1.50; O 1.45 14.93 -1.48; O 4.11 13.52 -1.43; O 1.45 9.05 -1.38; Hf 5.09 14.99 -0.06; Zr 2.55 2.43 -0.03; Zr 2.54 7.50 -0.03; Hf 5.18 4.92 0.00; Hf 5.22 9.86 0.04; Zr 2.60 12.53 0.08; Zr 2.63 15.11 17.21; Hf 5.04 7.25 17.45; Hf 5.10 12.25 17.45; Zr 2.44 4.87 17.49; Hf 5.15 2.58 17.52; Zr 2.41 10.01 17.58; O 4.21 10.65 18.69; O 1.65 2.75 18.70; O 1.52 11.94 18.73; O 4.15 1.18 18.78; O 4.25 13.45 18.92; O 1.62 14.94 18.96; Hf 0.71 4.38 20.08; Hf 3.33 2.85 20.15; Hf 3.39 5.93 20.20; Hf 0.73 10.43 20.20; Hf 3.43 8.95 20.23; Hf 3.33 11.95 20.24; Hf 0.73 1.36 20.25; Hf 0.80 7.44 20.27; Hf 0.75 13.46 20.29; Hf 3.38 14.94 20.31"}}, "polarised_downwards": {"outcome": "It stays polar, with 92% of the bulk's polarisation across its middle, though at a face it became distorted.", "between_the_outermost_cation_planes_A": 17.45, "barriers_at_the_bottom_and_top_eV": {"HSE06's edges on r²SCAN+rVV10's line-up": {"for_electrons": [0.82, 1.33], "for_holes": [4.92, 4.41]}, "r²SCAN+rVV10": {"for_electrons": [0.39, 0.91], "for_holes": [4.19, 3.67]}, "PBEsol": {"for_electrons": [0.32, 0.78], "for_holes": [3.7, 3.23]}, "LDA": {"for_electrons": [0.3, 0.74], "for_holes": [3.66, 3.22]}, "RPBE": {"for_electrons": [0.33, 0.81], "for_holes": [3.8, 3.32]}, "TASK": {"for_electrons": [0.51, 1.09], "for_holes": [4.8, 4.22]}, "PBEsol_on_a_finer_k-mesh": {"for_electrons": [0.31, 0.78], "for_holes": [3.7, 3.23]}, "r²SCAN+rVV10_with_spin": {"for_electrons": [0.38, 0.91], "for_holes": [4.2, 3.67]}}, "upward_field_in_the_film_MV_per_cm": {"r²SCAN+rVV10": 3.0, "PBEsol": 2.7, "LDA": 2.5, "RPBE": 2.7, "TASK": 3.3}, "r²SCAN+rVV10_in_the_middle": {"upward_polarisation_of_its_structure_at_no_field_uC_per_cm2": -50.2, "upward_displacement_field_uC_per_cm2": -48.8, "strain_across_the_film_percent": 0.2}, "r²SCAN+rVV10_cation_planes_from_the_bottom": {"height_A": [0.0, 2.31, 4.82, 7.35, 9.88, 12.42, 14.95, 17.45], "cations'_offset_above_their_layer's_anions_A": [null, -0.18, -0.26, -0.27, -0.27, -0.26, -0.25, null], "that_offset_in_the_bulk_A": [-0.29, -0.29, -0.29, -0.29, -0.29, -0.29, -0.29, -0.29], "states_at_the_Fermi_level_per_eV_and_cation": [0.33, 0.061, 0.016, 0.0013, 0.0004, 0.0014, 0.017, 0.19], "nearest_phase_of_each_pair_of_neighbouring_layers": ["distorted", "polar downwards", "polar downwards", "polar downwards", "polar downwards", "polar downwards", "polar downwards"], "cations'_mean_Bader_charge_e": [1.95, 2.54, 2.63, 2.67, 2.67, 2.67, 2.67, 2.25]}, "r²SCAN+rVV10_interfaces": {"bottom": {"outermost_cations_to_the_electrode's_first_plane_A": 2.63, "that_plane's_buckling_A": 0.19, "outermost_non-metals'_heights_beyond_those_cations_A": {"O": [1.24, 1.26, 1.27, 1.27, 1.45, 1.54]}, "contacts_from_the_film_to_the_electrode": [{"pair": "O–Ti", "per_nm2": 22.7, "shortest_and_mean_A": [2.09, 2.18]}, {"pair": "Hf–Ti", "per_nm2": 12.6, "shortest_and_mean_A": [2.87, 3.27]}, {"pair": "Zr–Ti", "per_nm2": 13.9, "shortest_and_mean_A": [2.88, 3.36]}], "the_film_is_reconstructed_here": "Its atoms under the outermost cations lie up to 0.9 Å from the bulk's sites.", "Bader_charge_of_the_electrode's_nearer_half_e_per_nm2": 5.92, "outermost_non-metals'_mean_Bader_charges_e": {"O": -1.41}, "search": "PET-MAD relaxed 192 structures, and DFT tried 4. In J/m² over the chosen one they had 0.00, 0.08, 0.08, 0.11 in r²SCAN+rVV10, roughly, and 0.00, 0.01, 0.04, 0.08 on PET-MAD."}, "top": {"outermost_cations_to_the_electrode's_first_plane_A": 2.89, "that_plane's_buckling_A": 0.19, "outermost_non-metals'_heights_beyond_those_cations_A": {"O": [1.42, 1.43, 1.43, 1.5, 1.57, 1.62]}, "contacts_from_the_film_to_the_electrode": [{"pair": "O–Hf", "per_nm2": 22.7, "shortest_and_mean_A": [2.18, 2.25]}, {"pair": "Hf–Hf", "per_nm2": 12.6, "shortest_and_mean_A": [3.04, 3.5]}, {"pair": "Zr–Hf", "per_nm2": 11.4, "shortest_and_mean_A": [3.1, 3.46]}], "Bader_charge_of_the_electrode's_nearer_half_e_per_nm2": 5.83, "outermost_non-metals'_mean_Bader_charges_e": {"O": -1.39}, "search": "PET-MAD relaxed 192 structures, and DFT tried 4. In J/m² over the chosen one they had 0.00, 0.01, 0.02, 0.08 in r²SCAN+rVV10, roughly, and 0.00, 0.00, 0.04, 0.09 on PET-MAD."}}, "r²SCAN+rVV10_structure": {"formula": "O96Hf64Zr24Ti40N60", "cell_A": [[5.245, 0.0, 0.0], [0.005, 15.105, 0.0], [-1.977, 5.459, 40.72]], "only_these_atoms_are_printed": "those from 0.7 Å inside the outermost cations' planes to 3.7 Å outside", "atoms_x_y_z_A": "N 2.97 7.56 -3.69; N 0.31 9.08 -3.69; Ti 3.84 0.04 -2.73; Ti 1.18 1.55 -2.70; Ti 1.19 13.62 -2.66; Ti 3.75 3.06 -2.65; Ti 1.21 7.59 -2.64; Ti 3.85 6.01 -2.63; Ti 1.13 4.59 -2.59; Ti 3.70 12.10 -2.58; Ti 3.81 9.05 -2.57; Ti 1.17 10.60 -2.54; O 2.07 0.04 -1.54; O 4.66 1.55 -1.45; O 4.54 13.81 -1.27; O 1.97 3.13 -1.27; O 2.00 12.12 -1.26; O 4.62 4.38 -1.24; Zr 2.82 5.01 -0.13; Hf 0.26 12.43 -0.04; Zr 2.80 10.09 -0.03; Hf 0.28 2.76 0.00; Hf 0.16 7.73 0.02; Zr 3.14 15.02 0.18; Zr 2.95 2.51 17.36; Hf 0.20 0.01 17.41; Hf 0.20 10.18 17.44; Zr 2.83 12.61 17.46; Hf 0.17 5.13 17.48; Zr 2.83 7.56 17.51; O 4.37 1.17 18.86; O 1.77 11.38 18.87; O 4.44 6.79 18.87; O 1.69 5.51 18.94; O 4.40 4.03 19.01; O 1.83 2.54 19.07; Hf 0.94 13.04 20.22; Hf 3.56 14.58 20.27; Hf 3.56 11.51 20.30; Hf 0.92 7.01 20.33; Hf 0.92 0.99 20.34; Hf 3.62 8.48 20.36; Hf 0.98 10.02 20.37; Hf 3.51 5.50 20.37; Hf 0.92 3.99 20.41; Hf 3.56 2.50 20.41"}}, "notes_on_the_results": {"doubts": ["The top electrode is strained by up to 5.3%."]}, "run_times": ["r²SCAN+rVV10 relaxation of the film's bulk crystal in VASP (12 atoms): 974 s on 32 vCPUs (AMD EPYC).", "r²SCAN+rVV10, PBEsol, LDA, RPBE, TASK band edges of the film's bulk crystal in VASP (12 atoms): 110 s on 32 vCPUs (AMD EPYC).", "HSE06 band edges of the film's bulk crystal in VASP (12 atoms): 2,856 s on 32 vCPUs (AMD EPYC).", "r²SCAN+rVV10 Berry phases and PBEsol optical permittivity of the film's bulk crystal in VASP (12 atoms): 1,084 s on 32 vCPUs (AMD EPYC).", "r²SCAN+rVV10 relaxation of an electrode's bulk crystal in VASP, 2 runs (8 atoms): 752 to 1,082 s each on 16 vCPUs (AMD EPYC).", "search for an interface's structure with the learned potential PET-MAD, 4 runs (142 atoms): 671 to 849 s each on 32 vCPUs (AMD EPYC, Intel Xeon).", "first relaxation of a capacitor with the learned potential PET-MAD, 16 runs (178 to 284 atoms): 17 to 47 s each on 8 vCPUs (AMD EPYC, Intel Xeon).", "r²SCAN+rVV10 relaxation of a capacitor in VASP, with steps from PET-MAD, 19 runs (178 to 284 atoms): 2,086 to 20,999 s each on 32 vCPUs (AMD EPYC, Intel Xeon).", "search for the contact between two electrodes with the learned potential PET-MAD (140 atoms): 98 s on 32 vCPUs (AMD EPYC).", "r²SCAN+rVV10 single point of a capacitor in VASP, with Bader charges by critic2, 2 runs (284 atoms): 5,206 to 9,261 s each on 32 vCPUs (Intel Xeon).", "PBEsol, LDA, RPBE single points of a capacitor in VASP, 2 runs (284 atoms): 4,935 to 5,103 s each on 32 vCPUs (Intel Xeon).", "PBEsol single point of a capacitor in VASP, 2 runs (284 atoms): 4,593 to 7,182 s each on 32 vCPUs (AMD EPYC, Intel Xeon).", "r²SCAN+rVV10 single point of a capacitor with spin in VASP, 2 runs (284 atoms): 13,970 to 18,664 s each on 32 vCPUs (AMD EPYC, Intel Xeon).", "tighter r²SCAN+rVV10 single point of a capacitor with spin in VASP (284 atoms): 16,430 s on 32 vCPUs (AMD EPYC).", "TASK single point of a capacitor in VASP, 2 runs (284 atoms): 3,827 to 5,327 s each on 32 vCPUs (AMD EPYC, Intel Xeon).", "r²SCAN+rVV10 band edges and Berry phase of a crystal that repeats the film's middle in VASP, 2 runs (12 atoms): 64 to 94 s each on 32 vCPUs (AMD EPYC, Intel Xeon)."]}